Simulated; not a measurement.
{"title": "Selective deposition: Ru(EtCp)₂ [bis(ethylcyclopentadienyl)ruthenium] on a layer of the inhibitor aniline on bare Ru(0001)", "layer": {"each_molecule_binds_by": "aniline → C₆H₆N* + ½ H₂", "molecules_in_the_full_cell": 3, "molecules_per_nm2": 1.9, "note": "The layer is taken as given here, whether or not it would form and last at a process's temperature."}, "notation": "A star marks what is bound to the surface, and an inhibitor's group is written as its formula in square brackets.", "series": [{"series": "Selective deposition: Ru(EtCp)₂ [bis(ethylcyclopentadienyl)ruthenium] on a layer of aniline on each surface", "what_changes": "the surface"}, {"series": "Selective deposition: each precursor on a layer of aniline on bare Ru(0001)", "what_changes": "the precursor"}, {"series": "Selective deposition: Ru(EtCp)₂ [bis(ethylcyclopentadienyl)ruthenium] on a layer of each inhibitor on bare Ru(0001)", "what_changes": "the inhibitor"}], "method": {"slab": "The slab was cut from the bulk crystal, with 4 atomic layers. The lowest 2 are held at the bulk's places. Its pattern was then repeated in a wider cell. Learned potentials proposed the layer's packing. For this record DFT relaxed all but the 50 held atoms of the slab's 139 (Ru₁₀₀C₁₈H₁₈N₃), in a periodic cell of 13.49 by 13.49 Å at 120° (1.57 nm²) that is 27.5 Å high. Those atoms and that height are the full layer's.", "dft": "Plane-wave PAW DFT, with a cutoff of 510 eV (around which the plane waves fade out), a 2×2 mesh of k-points shifted from Γ by 0.5 and 0.5 of a step, Gaussian smearing of 0.2 eV and a dipole correction. Each gas is one molecule in a box, at the same cutoff. Structures were converged on r²SCAN+rVV10's own forces, to 0.05 eV/Å, or at worst 0.1, unless a doubt says otherwise, by our optimiser, in which a learned potential only chooses the next point. Each energy is then a single point with a search for lower electronic states, magnetic ones included. The values in optB88-vdW and rev-vdW-DF2 are such single points on r²SCAN+rVV10's structures, and not those methods' own minima or saddles.", "search": "The structures were proposed by the potential PET-MAD (PET-MAD-S 1.6, learned from r²SCAN without spin), with D3(BJ) added. For binding, the whole precursor was dropped on the layer from up to 32 starts, and the lowest were briefly annealed with the layer. A reaction's own start counts as bound too, unless the potential's way in to it has a hump that would hinder it. A lower start behind such a hump is noted, or listed as a reaction if it binds by over 1.8 eV. Each search's energies count from the lowest, in DFT, of a few forms of the layer alone, among them any lower one that it had itself made. These reactions were searched, unless a note says otherwise: the sort that is fastest on the clean face and up to two others, at the roomiest places that the layer leaves, and the likeliest of a few sorts of attack on the inhibitor. For each, the precursor was lowered into the layer from up to 32 starts, held with its bonds half made, and annealed. The lowest structures were climbed to saddles, or scanned along those bonds. Where the top was low, the precursor was also drawn back out by stages, to look for a higher point on its way in. DFT then converged the best path's top and its products, but didn't follow the path between them. A saddle has a negative curvature in DFT along the reacting bonds, and may have soft unstable motions besides. Where none was reached, the top is a structure that springs held, without the springs' energy, which can lie above or below the true saddle. Where the way in has a top too, the values are for the one whose free energy at 500 K is estimated to be higher, and each rate takes whichever is higher by its own method and temperature. A second learned potential also annealed some of the best structures, and its structure is used where DFT found that clearly lower. A lower pose or path, or another reaction altogether, may exist.", "states": "All of these are r²SCAN+rVV10's, unless a key names another method. An atom's number is its place in the cell, and a bonded neighbour is any atom within about 1.3 times the sum of the covalent radii, which at a saddle can be a mere contact. Energies count from the surface before the step, with any arriving gas far away. The dipole is the whole cell's, and is positive where its positive end is on top. The room above a site is the mean distance to the inhibitors' nearest heavy atom from points 1.5, 3 and 4.5 Å above it, each counted up to 6 Å. Positions are those of the precursor and the atoms that hold it, with the vacuum along +z.", "rates": "Rates are by transition-state theory, from each named method's energies on r²SCAN+rVV10's structures, with a value for each temperature. The spread is the range of the methods' logarithms. rev-vdW-DF2 and optB88-vdW are close kin, so their agreement shows little. Gases are ideal, with their translation, rigid rotation, symmetry number and spin. Estimated vibrations come from a rule of ours, which turns a gas's rigid motions into soft vibrations and is fitted to calculated ones, so their prefactors are only typical ones. On 919 calculated states, most of them outside that fit, it misses the free energy's thermal part by 12% on average (about 13-fold in a rate at 280 °C), and by far more with bulky ligands, so it's shifted to match a like calculated state where there is one. For a bulky precursor that is bonded or reacting on an insulator's layer, that shift instead comes from fits of ours to how tightly its structure is held, made on about 4,000 calculated states. With each face left out in turn, they miss those states' thermal part by 5% on average (about threefold in a rate at 250 °C). They're less sure in the most crowded states, and at a top that is no saddle. On a conductor's layer the same fits are used, and are less sure, since they were made on insulators. They're corrected there by half of their mean miss on the clean face, for that precursor or else for others. Every site is taken to cover 0.2 nm², to match the calculated one, to ignore its neighbours and to trap each molecule that strikes it while it's empty. Desorption follows from that by detailed balance. “At once” marks a constant over kT/h, about 10¹³ s⁻¹, where this theory fails and no spread is given. A reaction's rate is how fast an unreacted site is converted for good, if that were its only reaction. A product can fall back until its by-product leaves, or until a further step uses it up, which is assumed to take a second. Only the time that a site spends unreacted is counted, so a rate can exceed that step's. An H atom that splits off an arriving molecule on a metal is assumed not to return. The rate includes the wait for a molecule, so it can't exceed the collisions, and methods that all reach that limit may still differ on the barrier. Tunnelling, other conformers and a weakly bound molecule's free gliding are left out, so the spread isn't the whole error. These are single steps on an ideal face, and not rates of growth."}, "known_errors": ["This method's transition states missed our check against measurements: r²SCAN+rVV10 put 18 of 19, mostly of small molecules on silicon and metals, lower against the gas than experiments do, and was off by 0.38 eV on average (76% of their mean size, or 3.7 decades in a rate at 250 °C), and rev-vdW-DF2 by 0.30 eV (59%). A second check judged r²SCAN+rVV10's mean errors by pass marks that we fixed beforehand. Its measurements are mostly of small molecules, and its desorptions mostly of weakly bound ones, near 200 K. The 55 free-energy barriers to desorption from metals were 22% off, mostly too high, which passes, but is no better than guessing one value for all (rev-vdW-DF2 was 30% off, mostly too low, and misses). Without Au and Ag r²SCAN+rVV10's error is 32%, which would miss. The 31 on bare oxides and graphite were 18% off, which passes (rev-vdW-DF2 was 29% off, and misses). The 20 prefactors of desorption were 1.5 decades off, mostly too high, which only just passes, but is no better than guessing one value for all. The 16 free-energy barriers to a first reaction on metals were 26% off, mostly too low, which misses (rev-vdW-DF2 was 26% off, mostly too low, and misses). The 14 free-energy barriers to a layer's decomposition on metals were 51% off, mostly too high, which misses, and is no better than guessing one value for all (rev-vdW-DF2 was 50% off, and misses). The worst was four times too high, in a perfect layer that left its fragments no free site, and 3 more layers gave no value. The 10 chances that a precursor reacts at a collision were 4.2 decades off, too high in 8, which misses, and is no better than guessing one value for all (rev-vdW-DF2 was 4.0 decades off, too high in 8, and misses). About half of those references are our estimates from the dose that saturates a face, whereas the calculation is for its best site. The 12 chances that H₂ or CH₄ reacts at a collision with a metal were 1.6 decades off, too high in 12, which passes (rev-vdW-DF2 was 1.0 decades off, too high in 10, and passes). The 43 full layers' densities were 27% off, which misses. On metals the outcome was right for 42 of 43 molecules that react on heating, and 18 of 27 that leave whole, which misses. Another 5 of its slowest cases hadn't ended. No rate was checked for a precursor of Mo, Ru or Hf, on a native oxide, or for any precursor on a layer.", "The layer is one packing in a small periodic cell, on an ideal slab, and a missing molecule repeats in every cell. A real layer has a range of gaps, and boundaries and dirt, and can spread aside to make room. A co-reactant can also change it, as by hydrolysing a silane's remaining ligands. So these numbers don't say whether a real film grows. No barrier in a layer has been checked against a measurement.", "Forty cases on layers were searched again, from another seed and with twice the effort. In r²SCAN+rVV10, 76 bound states moved by 0.06 eV on average (5% of the binding), and three were lower by 0.2 to 0.9 eV. 126 reactions' tops moved by 0.15 eV (13% of their mean distance from the gas's level): 12 were lower by 0.2 to 1.3 eV, and 14 higher by 0.2 to 1.0. So the fastest rate at 250 °C moved over a hundredfold on 17 of 75 faces. Both searches share their potentials and their rules for sites, and can miss the same path.", "Outside the rates, energies are electronic ones, extrapolated to no smearing, with no zero-point, thermal or entropy terms and no spin–orbit coupling. They hold for this slab and coverage, and the slab's size wasn't varied for this case.", "These are calculated steps on ideal slabs, and no forecast of whether or where a film grows, even where the methods agree. A rule that we built on such steps called 22 of 50 published cases of selective deposition rightly (44%), where always saying “no selectivity” gets 25."], "on_the_full_layer": {"the_layer_alone": {"room_above_the_roomiest_site_Å": 3.2, "work_function_eV": 3.72, "dipole_e_Å": 1.22}, "binding": {"value": {"quantity": "adsorption energy of the whole precursor, which is negative where it binds", "eV": {"r²SCAN+rVV10": -1.04, "optB88-vdW": -1.16, "rev-vdW-DF2": -0.87}, "agreement": "The slab's 3 methods with dispersion agree on the sign, and span 0.29 eV, or 28% of r²SCAN+rVV10's value."}, "held_by": "no bond or hydrogen bond, going by distances", "shortest_distances_Å": {"its H to the face's Ru": 2.76}, "height_of_its_Ru_above_the_undisturbed_layer's_highest_heavy_atom_Å": 3.2, "bader_charge_of_the_bound_molecule_e": -0.05}, "reactions": [{"sort": "scission of one of its C–H bonds", "equation": "Ru(EtCp)₂ → C₁₄H₁₇Ru* + H*, by C–H scission", "outcome": "DFT converged a saddle, which in the learned potential leads from the whole precursor to the products. On the way in between the inhibitors, the potential found no hump that lay above both its own top of the reaction and a level 1.1 eV under the gas.", "values": [{"quantity": "energy of the saddle, from the layer and the gas apart", "eV": {"r²SCAN+rVV10": -0.77, "optB88-vdW": -0.57, "rev-vdW-DF2": -0.44}, "agreement": "The slab's 3 methods with dispersion agree on the sign, and span 0.33 eV, or 43% of r²SCAN+rVV10's value."}, {"quantity": "barrier, from the bound precursor to the saddle", "eV": {"r²SCAN+rVV10": 0.27, "optB88-vdW": 0.59, "rev-vdW-DF2": 0.42}, "agreement": "The slab's 3 methods with dispersion span 0.32 eV, or 119% of r²SCAN+rVV10's value."}, {"quantity": "that top less the same reaction's on the clean face, each from its own reactants apart, in its own cell and at its own best site, which needn't be the same one", "eV": {"r²SCAN+rVV10": 2.18, "optB88-vdW": 1.83, "rev-vdW-DF2": 2.07}, "agreement": "The slab's 3 methods with dispersion agree on the sign, and span 0.35 eV, or 16% of r²SCAN+rVV10's value."}, {"quantity": "reaction energy with all the products on the surface, from the layer and the gas apart", "eV": {"r²SCAN+rVV10": -1.58, "optB88-vdW": -1.29, "rev-vdW-DF2": -1.19}, "agreement": "The slab's 3 methods with dispersion agree on the sign, and span 0.39 eV, or 25% of r²SCAN+rVV10's value."}], "states": [{"state": "the reaction's top", "energy_eV": -0.77, "lengths_Å": {"C146–H155": 1.45, "H155–Ru97": 1.67, "C146–Ru97": 2.12}, "height_of_its_Ru_above_the_undisturbed_layer's_highest_heavy_atom_Å": 2.0, "bonded_neighbours_Å": {"Ru97": "H155 1.67, C146 2.12, 9 Ru at 2.67 to 2.71", "C146": "C147 1.46, C145 1.46, Ru97 2.12, Ru140 2.29", "H155": "Ru97 1.67"}, "bader_charges_e": {"Ru97": 0.06, "C146": -0.27, "H155": 0.01}, "work_function_eV": 3.28, "dipole_e_Å": 1.59}, {"state": "the products on the surface", "energy_eV": -1.58, "lengths_Å": {"C146–H155": 2.62, "H155–Ru97": 1.89, "C146–Ru97": 2.1}, "height_of_its_Ru_above_the_undisturbed_layer's_highest_heavy_atom_Å": 1.8, "bonded_neighbours_Å": {"Ru97": "H155 1.89, C146 2.10, 9 Ru at 2.63 to 2.72", "C146": "C147 1.46, C145 1.46, Ru97 2.10, Ru140 2.30, Ru98 2.49", "H155": "Ru96 1.85, Ru97 1.89, Ru76 1.89"}, "bader_charges_e": {"Ru97": 0.2, "C146": -0.34, "H155": -0.26}, "work_function_eV": 3.31, "dipole_e_Å": 1.57}], "positions_Å": {"the reaction's top": "Ru97 4.05 10.12 12.42; Ru140 3.98 10.53 16.47; C141 1.84 10.51 16.23; C142 2.31 11.86 16.09; C143 1.92 13.06 16.90; C144 1.27 12.72 18.23; C145 3.16 11.87 14.94; C146 3.21 10.56 14.31; C147 2.40 9.72 15.19; H148 1.16 10.16 16.99; H149 2.81 13.68 17.06; H150 1.22 13.66 16.30; H151 0.32 12.19 18.08; H152 1.06 13.62 18.81; H153 1.92 12.07 18.83; H154 3.71 12.73 14.59; H155 4.59 10.24 14.00; H156 2.22 8.67 15.03; C157 6.04 9.80 16.79; C158 5.94 11.15 17.27; C159 6.80 12.28 16.84; C160 8.15 12.28 17.56; C161 4.96 11.16 18.31; C162 4.45 9.83 18.47; C163 5.12 8.99 17.52; H164 6.71 9.46 16.02; H165 6.96 12.20 15.76; H166 6.29 13.23 17.01; H167 8.70 11.36 17.35; H168 8.02 12.37 18.64; H169 8.77 13.12 17.23; H170 4.65 12.03 18.88; H171 3.69 9.51 19.17; H172 4.96 7.93 17.38"}}], "not_searched": ["No further reaction was searched, since in the learned potential the precursor reacts freely with the face itself."], "rates": {"celsius": [150, 250, 350], "gas_pressure_Pa": 10, "log10_collisions_with_a_site_per_second": [4.2, 4.1, 4.1], "the_whole_molecule": {"vibrations": "estimated", "entropy_of_adsorption_J_per_mol_K_at_250_C_and_1_bar": -198, "desorption": {"log10_prefactor_per_second_at_250_C": 18.2, "arrhenius_activation_energy_eV_at_250_C": {"r²SCAN+rVV10": 0.92, "rev-vdW-DF2": 0.75, "optB88-vdW": 1.04}, "log10_rate_constant_per_second": {"r²SCAN+rVV10": [7.2, 9.3, 10.8], "rev-vdW-DF2": [9.2, 11.0, 12.1], "optB88-vdW": [5.8, 8.2, 9.8], "spread": [3.4, 2.8, 2.3]}}, "log10_share_of_sites_taken_if_it_did_not_react": {"r²SCAN+rVV10": [-3.0, -5.2, -6.7], "rev-vdW-DF2": [-5.1, -6.9, -8.0], "optB88-vdW": [-1.6, -4.1, -5.7], "spread": [3.5, 2.8, 2.3]}}, "reactions": [{"equation": "Ru(EtCp)₂ → C₁₄H₁₇Ru* + H*, by C–H scission", "note": "By r²SCAN+rVV10 at 250 °C its H could return within a second, so its rate holds only if that H is carried off.", "vibrations": "estimated", "over_its_transition_state_from_the_bound_molecule": {"log10_prefactor_per_second_at_250_C": 12.8, "arrhenius_activation_energy_eV_at_250_C": {"r²SCAN+rVV10": 0.06, "rev-vdW-DF2": 0.21, "optB88-vdW": 0.38}, "log10_rate_constant_per_second": {"r²SCAN+rVV10": [12.1, 12.3, 12.4], "rev-vdW-DF2": [10.3, 10.8, 11.1], "optB88-vdW": [8.3, 9.2, 9.8], "spread": [3.8, 3.1, 2.6]}}, "log10_reverse_rate_constant_per_second": {"r²SCAN+rVV10": [3.6, 5.3, 6.6], "rev-vdW-DF2": [4.4, 6.0, 7.1], "optB88-vdW": [4.7, 6.2, 7.3], "spread": [1.1, 0.9, 0.7]}, "log10_chance_that_a_colliding_molecule_reacts_before_it_leaves": {"r²SCAN+rVV10": [0.0, 0.0, 0.0], "rev-vdW-DF2": [0.0, -0.4, -1.1], "optB88-vdW": [0.0, 0.0, -0.3], "spread": [0.0, 0.4, 1.1]}, "log10_rate_per_site_per_second": {"r²SCAN+rVV10": [4.2, 4.1, 4.1], "rev-vdW-DF2": [4.1, 3.7, 3.0], "optB88-vdW": [4.2, 4.1, 3.8], "spread": [0.1, 0.4, 1.1]}}]}}, "on_the_layer_with_one_molecule_missing": {"the_layer_alone": {"room_above_the_roomiest_site_Å": 4.9, "work_function_eV": 4.07, "dipole_e_Å": 0.94}, "binding": {"value": {"quantity": "adsorption energy of the whole precursor, which is negative where it binds", "eV": {"r²SCAN+rVV10": -1.99, "optB88-vdW": -1.64, "rev-vdW-DF2": -1.62}, "agreement": "The slab's 3 methods with dispersion agree on the sign, and span 0.37 eV, or 19% of r²SCAN+rVV10's value."}, "held_by": "bonding of its Ru to the face's Ru and bonding of its C to the face's Ru", "shortest_distances_Å": {"its C to the face's Ru": 2.17, "its Ru to the face's Ru": 2.52}, "height_of_its_Ru_above_the_undisturbed_layer's_highest_heavy_atom_Å": 0.0, "bader_charge_of_the_bound_molecule_e": -0.59}, "reactions": [{"sort": "scission of one of its C–H bonds", "equation": "Ru(EtCp)₂ → C₁₄H₁₇Ru* + H*, by C–H scission", "outcome": "DFT converged a saddle, which in the learned potential leads from the whole precursor to the products. On the way in between the inhibitors, the potential found no hump that lay above both its own top of the reaction and a level 1.1 eV under the gas.", "values": [{"quantity": "energy of the saddle, from the layer and the gas apart", "eV": {"r²SCAN+rVV10": -1.63, "optB88-vdW": -1.11, "rev-vdW-DF2": -1.22}, "agreement": "The slab's 3 methods with dispersion agree on the sign, and span 0.52 eV, or 32% of r²SCAN+rVV10's value."}, {"quantity": "barrier, from the bound precursor to the saddle", "eV": {"r²SCAN+rVV10": 0.37, "optB88-vdW": 0.53, "rev-vdW-DF2": 0.4}, "agreement": "The slab's 3 methods with dispersion span 0.16 eV, or 43% of r²SCAN+rVV10's value."}, {"quantity": "that top less the same reaction's on the clean face, each from its own reactants apart, in its own cell and at its own best site, which needn't be the same one", "eV": {"r²SCAN+rVV10": 1.32, "optB88-vdW": 1.29, "rev-vdW-DF2": 1.29}, "agreement": "The slab's 3 methods with dispersion agree on the sign, and span 0.03 eV, or 2% of r²SCAN+rVV10's value."}, {"quantity": "reaction energy with all the products on the surface, from the layer and the gas apart", "eV": {"r²SCAN+rVV10": -2.4, "optB88-vdW": -1.83, "rev-vdW-DF2": -1.94}, "agreement": "The slab's 3 methods with dispersion agree on the sign, and span 0.57 eV, or 24% of r²SCAN+rVV10's value."}], "states": [{"state": "the reaction's top", "energy_eV": -1.63, "lengths_Å": {"C128–H135": 1.45, "H135–Ru89": 1.69, "C128–Ru89": 2.11}, "height_of_its_Ru_above_the_undisturbed_layer's_highest_heavy_atom_Å": 0.1, "bonded_neighbours_Å": {"Ru89": "H135 1.69, C128 2.11, 9 Ru at 2.64 to 2.74", "C128": "C134 1.45, C129 1.46, Ru89 2.11, Ru127 2.24", "H135": "Ru89 1.69"}, "bader_charges_e": {"Ru89": 0.1, "C128": -0.25, "H135": -0.01}, "work_function_eV": 3.35, "dipole_e_Å": 1.54}, {"state": "the products on the surface", "energy_eV": -2.4, "lengths_Å": {"C128–H135": 3.38, "H135–Ru89": 3.33, "C128–Ru89": 2.06}, "height_of_its_Ru_above_the_undisturbed_layer's_highest_heavy_atom_Å": 0.1, "bonded_neighbours_Å": {"Ru89": "C128 2.06, 9 Ru at 2.62 to 2.72", "C128": "C134 1.45, C129 1.46, Ru89 2.06, Ru127 2.26", "H135": "Ru98 1.87, Ru93 1.87, Ru94 1.96"}, "bader_charges_e": {"Ru89": 0.16, "C128": -0.26, "H135": -0.29}, "work_function_eV": 3.39, "dipole_e_Å": 1.51}], "positions_Å": {"the reaction's top": "Ru76 -1.32 0.77 12.37; Ru77 -4.08 0.75 12.30; Ru81 -2.73 3.14 12.53; Ru89 1.33 5.46 12.41; Ru127 -0.97 4.12 14.58; C128 0.81 5.48 14.45; C129 1.01 4.43 15.44; C130 2.08 3.39 15.53; C131 2.94 3.53 16.80; C132 0.02 4.62 16.46; C133 -0.78 5.76 16.15; C134 -0.28 6.30 14.95; H135 1.76 6.35 13.78; H136 2.71 3.46 14.63; H137 1.64 2.40 15.51; H138 3.38 4.52 16.89; H139 2.32 3.36 17.69; H140 3.74 2.79 16.81; H141 -0.10 3.99 17.33; H142 -1.60 6.14 16.73; H143 -0.62 7.23 14.49; C144 -1.23 2.10 15.32; C145 -1.78 0.99 14.47; C146 -1.81 -0.35 15.20; C147 -2.54 -0.33 16.54; C148 -3.10 1.53 14.05; C149 -3.36 2.78 14.74; C150 -2.30 3.00 15.70; H151 -0.43 1.85 16.02; H152 -0.79 -0.71 15.32; H153 -2.32 -1.09 14.55; H154 -2.58 -1.33 16.98; H155 -2.04 0.33 17.26; H156 -3.57 0.03 16.43; H157 -4.00 0.77 14.12; H158 -4.37 3.18 14.88; H159 -2.49 3.42 16.68"}}], "not_searched": ["No further reaction was searched, since in the learned potential the precursor reacts freely with the face itself."], "rates": {"celsius": [150, 250, 350], "gas_pressure_Pa": 10, "log10_collisions_with_a_site_per_second": [4.2, 4.1, 4.1], "the_whole_molecule": {"vibrations": "estimated", "entropy_of_adsorption_J_per_mol_K_at_250_C_and_1_bar": -212, "desorption": {"log10_prefactor_per_second_at_250_C": 19.0, "arrhenius_activation_energy_eV_at_250_C": {"r²SCAN+rVV10": 1.96, "rev-vdW-DF2": 1.59, "optB88-vdW": 1.61}, "log10_rate_constant_per_second": {"r²SCAN+rVV10": [-4.4, 0.1, 3.1], "rev-vdW-DF2": [0.0, 3.7, 6.1], "optB88-vdW": [-0.2, 3.5, 6.0], "spread": [4.4, 3.6, 3.0]}}, "log10_share_of_sites_taken_if_it_did_not_react": {"r²SCAN+rVV10": [0.0, 0.0, 0.0], "rev-vdW-DF2": [0.0, -0.1, -2.0], "optB88-vdW": [0.0, -0.1, -1.9], "spread": [0.0, 0.1, 2.0]}}, "reactions": [{"equation": "Ru(EtCp)₂ → C₁₄H₁₇Ru* + H*, by C–H scission", "vibrations": "estimated", "over_its_transition_state_from_the_bound_molecule": {"log10_prefactor_per_second_at_250_C": 12.6, "arrhenius_activation_energy_eV_at_250_C": {"r²SCAN+rVV10": 0.23, "rev-vdW-DF2": 0.26, "optB88-vdW": 0.39}, "log10_rate_constant_per_second": {"r²SCAN+rVV10": [9.9, 10.4, 10.8], "rev-vdW-DF2": [9.5, 10.1, 10.5], "optB88-vdW": [8.0, 8.8, 9.5], "spread": [1.9, 1.6, 1.3]}}, "log10_reverse_rate_constant_per_second": {"r²SCAN+rVV10": [3.8, 5.5, 6.7], "rev-vdW-DF2": [4.6, 6.1, 7.2], "optB88-vdW": [4.5, 6.1, 7.1], "spread": [0.8, 0.6, 0.5]}, "log10_chance_that_a_colliding_molecule_reacts_before_it_leaves": {"r²SCAN+rVV10": [0.0, 0.0, 0.0], "rev-vdW-DF2": [0.0, 0.0, 0.0], "optB88-vdW": [0.0, 0.0, 0.0], "spread": [0.0, 0.0, 0.0]}, "log10_rate_per_site_per_second": {"r²SCAN+rVV10": [4.2, 4.1, 4.1], "rev-vdW-DF2": [4.2, 4.1, 4.1], "optB88-vdW": [4.2, 4.1, 4.1], "spread": [0.0, 0.0, 0.0]}}]}}, "run_times": ["annealing of the layer with the learned potential PET-MAD and D3(BJ), 2 runs (126 to 139 atoms): 431 to 497 s each on 16 vCPUs (AMD EPYC).", "search for the precursor's poses on the layer with the learned potential PET-MAD and D3(BJ), 2 runs (159 to 172 atoms): 602 to 629 s each on 16 vCPUs (AMD EPYC).", "search for the precursor's reaction in the layer with the learned potential PET-MAD and D3(BJ), 2 runs (159 to 172 atoms): 1,781 to 2,119 s each on 16 vCPUs (AMD EPYC).", "r²SCAN+rVV10 relaxation of a molecule in the DFT code, with the learned potential PET-MAD choosing the steps (33 atoms): 253 s on 16 vCPUs (AMD EPYC).", "r²SCAN+rVV10 single point of a molecule in the DFT code, with a search for lower electronic states (33 atoms): 33 s on 16 vCPUs (AMD EPYC).", "r²SCAN+rVV10 relaxation, with the learned potential PET-MAD choosing the steps, 9 runs (126 to 172 atoms): 83 to 685 s each on 16 vCPUs (AMD EPYC, Intel Xeon).", "anneals by molecular dynamics, and relaxations with a learned potential, and not DFT, 6 runs (159 to 172 atoms): 111 to 198 s each on one shared H100.", "r²SCAN+rVV10 single point, with a search for lower electronic states, 8 runs (126 to 172 atoms): 1,457 to 4,311 s each on 16 vCPUs (AMD EPYC, Intel Xeon).", "r²SCAN+rVV10 search for a saddle in the DFT code, with the learned potential PET-MAD choosing the steps, 2 runs (159 to 172 atoms): 470 to 801 s each on 16 vCPUs (AMD EPYC, Intel Xeon).", "rev-vdW-DF2 single point, with a search for lower electronic states, 8 runs (126 to 172 atoms): 559 to 3,203 s each on 16 vCPUs (AMD EPYC, Intel Xeon).", "optB88-vdW single point, with a search for lower electronic states, 8 runs (126 to 172 atoms): 690 to 2,033 s each on 16 vCPUs (AMD EPYC, Intel Xeon).", "rev-vdW-DF2 single point of a molecule in the DFT code, with a search for lower electronic states (33 atoms): 31 s on 16 vCPUs (Intel Xeon).", "optB88-vdW single point of a molecule in the DFT code, with a search for lower electronic states (33 atoms): 23 s on 16 vCPUs (AMD EPYC)."]}